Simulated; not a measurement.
{"formula": "Rh5PdPt6", "space_group": "Immm", "property": "relaxed structure and formation energy", "method": {"name": "r²SCAN", "program": "dft", "known_error": "On alloys and other crystals with few anions or none in our tests, it missed measured formation enthalpies by 0.05 eV per atom and volumes by 1.5% on average. Its competing phases and elements may have used any of our builds. Put on one zero, their energies agreed within 0.13 meV per atom in nine of ten, but about one magnetic run in fifty ended in another state."}, "notes": ["A learned potential took the relaxation's first steps, and DFT finished it. No distortion of lower symmetry was looked for, except any that an order of spins or orbitals brings, so the crystal may be unstable against one.", "The values with spin–orbit coupling rest on a further run, with no atom moved and the spins started along c. All the others leave it out.", "The hull is built from a list of measured and predicted phases of these elements, in the same method. Most of those were relaxed by a learned potential and then loosely by DFT, which in a few left the potential's cell as it was.", "In our tests the cohesive energies of 22 transition metals missed by 0.4 eV per atom on average, and a compound carries its elements' errors in proportion.", "The states at the Fermi level are averaged over about 0.1 eV.", "A label such as Rh1 counts that element's sites, in the structure's order.", "The formation energy is relative to fcc Rh, fcc Pd (ferromagnetic in r²SCAN, unlike the real metal; the moments lower that metal by about 10 meV per Pd atom) and fcc Pt.", "Our list of phases has no other structure of this formula, so none was compared.", "The magnetic orders were compared without spin–orbit coupling, which is strong on Rh, and can change which is lowest.", "r²SCAN can give a metal moments that are too large, or that the real one lacks, and can choose the wrong order."], "values": {"formation_energy_eV_per_atom": -0.019, "energy_above_hull_meV_per_atom": 12, "cohesive_energy_eV_per_atom": 5.47, "band_gap_eV": 0.0, "states_at_fermi_level_per_eV_per_atom": 1.51, "unenhanced_sommerfeld_coefficient_mJ_per_K2_per_mol_of_atoms": 3.55, "density_g_per_cm3": 16.87, "volume_Å3_per_atom": 14.69, "magnetic_order": "ferromagnetic", "kind_of_order_is_decided_in_this_method": true, "net_moment_μB_per_formula_unit": 6.17, "formation_energy_with_spin_orbit_eV_per_atom": -0.026, "band_gap_with_spin_orbit_eV": 0.0, "states_at_fermi_level_with_spin_orbit_per_eV_per_atom": 1.62, "dimensions_of_bonding": 3, "is_polar": false, "nearest_neighbours_Å": {"Rh–Rh": 2.71, "Rh–Pt": 2.72, "Rh–Pd": 2.76}, "neighbours": {"Rh1": "8 Pt (4 at 2.74 and 4 at 2.75 Å) and 4 Rh at 2.75 Å [cuboctahedron]", "Rh2": "2 Rh at 2.71 Å, 8 Pt (2 at 2.72, 4 at 2.76 and 2 at 2.79 Å) and 2 Pd at 2.76 Å [cuboctahedron]", "Rh3": "4 Rh (2 at 2.71 and 2 at 2.75 Å) and 8 Pt (4 at 2.74 and 4 at 2.75 Å) [cuboctahedron]", "Pd": "4 Rh at 2.76 Å and 8 Pt (4 at 2.76 and 4 at 2.77 Å) [cuboctahedron]", "Pt1": "6 Rh (2 at 2.74, 2 at 2.75 and 2 at 2.79 Å), 4 Pt at 2.74 Å and 2 Pd at 2.77 Å [cuboctahedron]", "Pt2": "7 Rh at 2.72 to 2.76 Å, 4 Pt at 2.74 Å and 1 Pd at 2.76 Å [cuboctahedron]"}, "shortest_distances_of_other_pairs_Å": {"Pd–Pd": 3.87}, "lowest_mixture_of_other_formulas": [{"formula": "RhPt", "space_group": "I4_1/amd", "share_of_atoms": 0.833, "formation_energy_eV_per_atom": -0.029, "structure_is_from": "Alexandria"}, {"formula": "PdPt", "space_group": "R-3m", "share_of_atoms": 0.167, "formation_energy_eV_per_atom": -0.04, "structure_is_from": "the Materials Project"}], "energy_above_that_mixture_meV_per_atom": 12}, "structure": {"cell": {"a": 3.874, "b": 7.816, "c": 11.644}, "sites": [["Rh", "2a", 0, 0, 0], ["Rh", "4i", 0, 0, 0.331], ["Rh", "4j", 0.5, 0, 0.168], ["Pd", "2d", 0.5, 0, 0.5], ["Pt", "4h", 0, 0.2527, 0.5], ["Pt", "8l", 0, 0.2486, 0.167]], "relaxed_in": "r²SCAN", "before_relaxation": {"source": "a calculated one from the Alexandria database", "space_group": "Immm", "cell": {"a": 3.908, "b": 7.842, "c": 11.741}, "sites": [["Rh", "2a", 0, 0, 0], ["Rh", "4i", 0, 0, 0.3319], ["Rh", "4j", 0.5, 0, 0.1679], ["Pd", "2d", 0.5, 0, 0.5], ["Pt", "4h", 0, 0.2535, 0.5], ["Pt", "8l", 0, 0.2487, 0.1673]]}}, "notes_on_the_results": {"notes": ["Spin–orbit coupling takes its largest spin moment from 0.76 to 0.46 μB."]}, "run_times": {"relaxation_and_ground_state": ["The learned potential PET-MAD, first guess at the structure, which DFT may not use (12 atoms): 16 s on 4 vCPUs (AMD EPYC).", "r²SCAN single point, 14 runs (12 atoms): from 7 s (189 k-points, light settings) to 59 s (189 k-points, spin-polarised, light settings) on 4 vCPUs, summing to 5.6 min.", "r²SCAN single point, 2 runs (12 atoms, 540 k-points): 6 s and 14 s (spin-polarised) on 16 vCPUs (AMD EPYC).", "r²SCAN relaxation, 2 runs (12 atoms, 288 k-points): 24 s (6 steps) and 32 s (spin-polarised, 5 steps) on 16 vCPUs (Intel Xeon).", "r²SCAN single point with band energies (12 atoms, 540 k-points, bands at 192 k-points, spin-polarised): 24 s on 16 vCPUs (AMD EPYC).", "r²SCAN single point with density of states (12 atoms, 135 k-points, 1,080-point k-mesh for the density of states, spin-polarised): 32 s on 16 vCPUs (Intel Xeon).", "r²SCAN+SOC single point with density of states (12 atoms, 135 k-points, 1,080-point k-mesh for the density of states): 48 s on 16 vCPUs (AMD EPYC).", "Together these used 72 vCPU-minutes."]}}